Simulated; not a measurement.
{"formula": "CaLaBiTe", "space_group": "R3m", "property": "Seebeck coefficient against doping and temperature", "of": {"carriers": "holes"}, "method": {"name": "Boltzmann equation at a constant relaxation time, on HSE06's bands with spin–orbit coupling, as our own script fitted them to its levels and r²SCAN's", "program": "The DFT code and BoltzTraP2 26.3.1", "known_error": "In our tests on five undoped semimetals at 300 K, it had the wrong sign in two, and missed the measured coefficients by 8 to 79 μV/K, while it gave another, Fe₂VAl, a false gap of about 1 eV. In later tests with the DFT code on ScAs and WSi₂, whose bands overlap by over 1 eV, it had the right signs, and missed their small coefficients by up to 7 μV/K. In our tests on 16 doped crystals with gaps under 1 eV in r²SCAN, it missed 66 measured coefficients by 20 μV/K in the median, and nine in ten by under 70."}, "notes": ["BoltzTraP2 interpolated the bands from 299 k-points that symmetry leaves distinct, and misses further points near the edges by about 2 meV.", "Each mass is that of one parabolic band with as many holes and the same conductivity or Seebeck coefficient. Those are of the holes alone, and count the undoped crystal's own among them.", "The values without an axis are for grains of all orientations side by side.", "While one sign of carrier conducts, the coefficient depends on how the relaxation time changes with energy, and not on its length. The second set of values has scattering in proportion to the density of states, which in doped crystals missed measurements by more, nearly always falling short, and sometimes had the wrong sign.", "Doping only moves the Fermi level in the static crystal's bands, which is crude at 10²¹ per cm³. Phonon drag and polarons are left out, and whether the crystal can be so doped or so heated isn't calculated.", "The remaining notes are on the crystal's structure and ground state.", "The ground state's two gaps alone don't show whether spin–orbit coupling has inverted the bands.", "Without spin–orbit coupling, the gap in r²SCAN+rVV10 of a compound of Pb, Bi or Po can be far wider than the real one, as it is in PbTe and Bi₂Te₃.", "With spin–orbit coupling a gap in r²SCAN+rVV10 is usually too narrow, unless the bands are inverted, so it needn't be nearer the real one than the gap without."], "caution": "Some of these results are doubtful; see the notes after them.", "structure": {"cell": {"a": 4.63, "c": 22.344}, "sites": [["Ca", "3a", 0, 0, 0], ["La", "3a", 0, 0, 0.4948], ["Bi", "3a", 0, 0, 0.7472], ["Te", "3a", 0, 0, 0.2498]], "relaxed_in": "r²SCAN+rVV10", "starting_structure": "a calculated one from the Alexandria database"}, "values": {"net_doping_per_cm3": [1e+18, 1e+19, 1e+20, 1e+21], "seebeck_coefficient_microvolt_per_K": {"300 K": [137, 176, 71, null], "600 K": [-84, 70, 128, null], "900 K": [-89, -42, 144, 67]}, "seebeck_coefficient_with_scattering_by_density_of_states_microvolt_per_K": {"300 K": [206, 120, 28, null], "600 K": [36, 102, 61, null], "900 K": [-3, 24, 77, -7]}, "seebeck_coefficient_by_axis_microvolt_per_K": {"a": {"300 K": [151, 174, 69, null], "600 K": [-73, 77, 126, null], "900 K": [-82, -35, 146, 73]}, "c": {"300 K": [103, 181, 76, null], "600 K": [-107, 54, 132, null], "900 K": [-103, -56, 142, 51]}}, "conductivity_over_relaxation_time_1e18_per_ohm_m_s": {"300 K": [0.12, 0.72, 6.0, null], "600 K": [1.1, 1.2, 5.8, null], "900 K": [3.1, 3.1, 5.8, 36]}, "conductivity_over_relaxation_time_by_axis_1e18_per_ohm_m_s": {"a": {"300 K": [0.13, 0.77, 6.1, null], "600 K": [1.1, 1.2, 5.9, null], "900 K": [3.2, 3.1, 6.0, 38]}, "c": {"300 K": [0.11, 0.61, 5.7, null], "600 K": [1.1, 1.1, 5.5, null], "900 K": [3.1, 3.0, 5.6, 31]}}, "undoped_seebeck_coefficient_microvolt_per_K": {"300 K": -120, "600 K": -103, "900 K": -94}, "undoped_seebeck_coefficient_with_scattering_by_density_of_states_microvolt_per_K": {"300 K": 93, "600 K": 24, "900 K": -6}, "undoped_seebeck_coefficient_by_axis_microvolt_per_K": {"a": {"300 K": -98, "600 K": -92, "900 K": -87}, "c": {"300 K": -167, "600 K": -125, "900 K": -108}}, "undoped_conductivity_over_relaxation_time_1e18_per_ohm_m_s": {"300 K": 0.1, "600 K": 1.1, "900 K": 3.2}, "undoped_conductivity_over_relaxation_time_by_axis_1e18_per_ohm_m_s": {"a": {"300 K": 0.11, "600 K": 1.1, "900 K": 3.2}, "c": {"300 K": 0.099, "600 K": 1.1, "900 K": 3.2}}, "undoped_carriers_of_each_sign_per_cm3": {"300 K": 5.7e+17, "600 K": 6.8e+18, "900 K": 2.1e+19}, "fermi_level_below_the_valence_band_top_eV": {"300 K": [-0.03, 0.03, 0.18, null], "600 K": [-0.04, 0.0, 0.16, null], "900 K": [-0.03, -0.01, 0.12, 0.49]}, "conductivity_mass_in_electron_masses": {"300 K": [0.38, 0.4, 0.47, null], "600 K": [0.43, 0.44, 0.49, null], "900 K": [0.49, 0.49, 0.52, 0.79]}, "seebeck_mass_in_electron_masses": {"300 K": [0.35, 0.37, 0.53, null], "600 K": [0.44, 0.45, 0.54, null], "900 K": [0.52, 0.52, 0.57, 0.76]}, "highest_power_factor_over_relaxation_time_1e10_W_per_m_K2_s": {"300 K": 3.1, "600 K": 10, "900 K": 18}, "doping_at_that_power_factor_per_cm3": {"300 K": 1e+20, "600 K": 2e+20, "900 K": 3e+20}, "seebeck_coefficient_at_that_power_factor_microvolt_per_K": {"300 K": 64, "600 K": 101, "900 K": 108}, "with_a_coefficient_of_at_least_100_microvolt_per_K": {"highest_power_factor_over_relaxation_time_1e10_W_per_m_K2_s": {"300 K": 2.6}, "doping_at_that_power_factor_per_cm3": {"300 K": 4e+19}, "seebeck_coefficient_at_that_power_factor_microvolt_per_K": {"300 K": 101}}, "gap_of_these_bands_eV": 0.14}, "ground_state": {"method": "r²SCAN+rVV10", "program": "dft", "energy_above_hull_meV_per_atom": 68, "magnetic_order": "none"}, "notes_on_the_results": {"notes": ["The bands are r²SCAN's, corrected by a fit to HSE06's own levels at 56 k-points. Near the edges the fit misses a point that is left out of it by about 4 meV, on average.", "The bands have a gap of 0.14 eV, against a gap of 0.12 eV in r²SCAN with spin–orbit coupling. A narrow gap or an overlap can change much with the method, and these results with it. HSE06 places f bands only roughly, so these results would be unreliable if the narrow f bands of La lay near a band edge, which this calculation doesn't tell.", "Within 0.3 eV of their top, the valence bands have maxima at Γ (one valley) and at a point near k = (0.02, 0, 0.02) (one valley, in one spin–orbit branch, 0.14 eV lower). Here k is in the reciprocal axes of the conventional cell. Valleys with a barrier of under 15 meV between them count as one. Where the coupling parts the spins, a valley that is named for a point may lie beside it.", "The undoped crystal's own electrons and holes change the coefficient by 10 μV/K or more up to 10¹⁸ per cm³ at 300 K, up to 10¹⁹ at 600 K and up to 10²⁰ at 900 K, and the second set's often at heavier doping and lower temperature too. Those values, of which some even have their sign reversed, hang on the gap, and on giving electrons and holes the same relaxation time.", "The undoped values hang on the gap, and the coefficient above all on the assumption that electrons and holes have the same relaxation time. At 300 and 600 K the two sets disagree even in its sign, so the bands alone don't settle it.", "A null Seebeck coefficient at one doping is where the Fermi level would lie over 0.5 eV beyond the gap, which wasn't calculated.", "The highest power factor is sought among the dopings of 10¹⁷ to 10²¹ per cm³ that give the coefficient the carriers' own sign, and leave the Fermi level within 0.5 eV of the gap. At 300 K its coefficient is under 100 μV/K in size, so the carriers' own conduction of heat would leave a poor thermoelectric."]}, "run_times": {"this_property": ["r²SCAN single point, 2 runs (4 atoms): 7 s (64 k-points) and 9 s (256 k-points) on 4 vCPUs (AMD EPYC).", "r²SCAN single point with band energies, 2 runs (4 atoms, 196 k-points): 8 s (bands at 8 k-points) and 21 s (bands at 98 k-points) on 4 vCPUs (AMD EPYC).", "r²SCAN+SOC single point with band energies, 4 runs (4 atoms, 196 k-points): from 31 s (bands at 35 k-points) to 41 s (bands at 16 k-points) on 4 vCPUs (Intel Xeon), summing to 2.4 min.", "r²SCAN+SOC single point with band energies, 3 runs (4 atoms, 196 k-points): from 17 s (bands at 45 k-points) to 24 s (bands at 102 k-points) on 16 vCPUs (Intel Xeon), summing to 60 s.", "Gaussian-process model of a hybrid's correction to the bands, 3 runs: 1 s each on 4 vCPUs (AMD EPYC), summing to 3 s.", "HSE06+SOC single point with band energies, 2 runs (4 atoms, 49 k-points, light settings): 2.5 min (bands at 28 k-points) and 3.4 min (bands at 20 k-points) on 16 vCPUs (Intel Xeon).", "BoltzTraP2, band interpolation and Boltzmann transport (4 atoms, 6 bands, 299 irreducible k-points): 10 s on 4 vCPUs (AMD EPYC).", "BoltzTraP2, band interpolation and search for valleys (4 atoms, 6 bands, 299 irreducible k-points): 9 s on 4 vCPUs (AMD EPYC).", "Together these used 2.1 vCPU-hours."]}}